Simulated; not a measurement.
{"reaction": "Ti(iBu)4 → TiH(iBu)3 + Me2C=CH2", "what": "β-Hydride elimination from iBu in tetraisobutyltitanium, in the gas", "ligands": {"iBu": "isobutyl"}, "about": "Each species is calculated as one uncharged molecule in vacuum, in its lowest form found, whatever its form in a real solid, liquid or vapour. Molecules are chosen to fill series, and some have never been made.", "series": ["β-Hydride elimination from iBu in M(iBu)4, in the gas", "β-Hydride elimination from X in TiX4, in the gas", "β-Hydride elimination from iBu in Ti(iBu)Z3, in the gas"], "method": {"program": "The DFT code, in Gaussian basis sets, with all electrons and scalar relativity (X2C).", "structures": "Shapes, conformers and spins were searched with the learned potential OrbMol-v2. The lowest few of each spin were then relaxed in PBE0-D3(BJ), which also gave the harmonic vibrations. That used x2c-TZVPPall on C and H, and the energies' basis on other atoms.", "energies": "Single points on those structures, each with a search for lower electronic states, in x2c-TZVPPall (quadruple zeta from K on) with added diffuse functions, and with no counterpoise correction. Open shells are unrestricted, and so is a singlet where that lowers it. Each species has the spin that is lowest in ωB97M-V, which is the main method. ωB97M(2) is a double hybrid.", "thermal_terms": "An ideal gas at 1 bar, of rigid rotors with PBE0-D3(BJ)'s unscaled harmonic vibrations. The entropy of modes under about 100 cm⁻¹ is damped by Grimme's formula. Only one conformer counts, so entropies and free energies of floppy molecules are rough. All the methods share these terms, and the spin–orbit shift.", "charges_and_bond_orders": "Intrinsic charges and spin populations come from the DFT code's own form of intrinsic atomic orbitals, and bond orders are Wiberg–Mayer indices in similar orbitals.", "spin_orbit_coupling": "Only degenerate radicals' first-order lowering is counted, from their PBE0 orbitals, or for a free atom from the DFT code's built-in PBE atom."}, "check_against_measurements": "This kind of step is unchecked, as the check had no such case. On 16 measured enthalpies of reductive elimination (of H2, CH4, SiH4 or a halogen, mostly from groups 13 and 14), ωB97M-V is off by a mean of 11 kJ/mol (3.7%), and passes the marks that were set beforehand.", "check_of_the_search": "Of 139 random reactions that were searched again, with 2.5 times the effort and other random starts, 0 of 263 species and 2 of 32 saddles came out over 4 kJ/mol lower. The largest fall in a barrier was 41 kJ/mol (13%). The reaction enthalpies moved by a mean of 0.1 kJ/mol (0.04%). That leaves out 1 whose repeat hadn't ended.", "products_less_reactants": {"enthalpy_at_298_K_kJ_per_mol": {"ωB97M-V": 120.0, "PBE0-D3(BJ)": 125.4, "r²SCAN-D4": 120.7, "ωB97M(2)": 118.6}, "agreement": "The 4 values agree on its sign. They span 7 kJ/mol, or 6% of ωB97M-V's.", "its_parts_kJ_per_mol": {"ωB97M-V electronic energy": 135.9, "spin–orbit shift": 0.0, "PBE0-D3(BJ) zero-point energy": -15.0, "heating to 298 K": -0.9}, "PBE0-D3(BJ)_entropy_at_298_K_J_per_mol_K": 171, "ωB97M-V_Gibbs_energy_at_1_bar_kJ_per_mol": {"298 K": 69, "500 K": 31, "700 K": -7}, "D3(BJ)_dispersion's_part_of_PBE0's_value_kJ_per_mol": 16.9}, "barrier": {"path": "One step, in the reactant's spin, in which a hydrogen moves from the ligand's β carbon to the centre, through a four-membered ring. No other mechanism was searched, and one may be faster.", "search": "It's the lowest found in 48 tries with the learned potential OrbMol-v2, refined in ωB97M-V. Only the potential's own saddle, which lies close by, was followed downhill to both sides.", "check_against_measurements": "This reaction counts as unchecked, as the check had too few cases like it. A check on 9 measured activation energies (of β-hydride elimination from alkyls of B, Al and Ga, and of the decay of SiH4, Si2H6 and GeH4) missed its marks, as only 5 gave a saddle in PBE0. With ωB97M-V added for such saddles, 9 of the same cases give one, and ωB97M-V is off by a mean of 10 kJ/mol (6.3%), and most on Si2H6, whose saddle lies under its products. Its changes between like molecules are 83% off, and too few are clear for a verdict.", "notes": ["PBE0-D3(BJ) gave no saddle here that could be followed down to both sides, so for this barrier the structures and vibrations of the saddle and the reactants are ωB97M-V's.", "In enthalpy the saddle lies below the separate products, so parting those takes more than this barrier."], "from_the_separate_reactants_to_the_saddle_without_tunnelling": {"enthalpy_at_298_K_kJ_per_mol": {"ωB97M-V": 108.9, "PBE0-D3(BJ)": 113.5, "r²SCAN-D4": 110.1, "ωB97M(2)": 105.9}, "agreement": "The 4 values agree on its sign. They span 8 kJ/mol, or 7% of ωB97M-V's.", "its_parts_kJ_per_mol": {"ωB97M-V electronic energy": 117.5, "spin–orbit shift": 0.0, "ωB97M-V zero-point energy": -5.2, "heating to 298 K": -3.4}, "ωB97M-V_entropy_at_298_K_J_per_mol_K": -29, "ωB97M-V_Gibbs_energy_at_1_bar_kJ_per_mol": {"298 K": 118, "500 K": 121, "700 K": 124}, "D3(BJ)_dispersion's_part_of_PBE0's_value_kJ_per_mol": -8.8}, "saddle_in_ωB97M-V_with_PBE0's_charges_and_orders": {"imaginary_wavenumber_cm⁻¹": 110, "breaking": [{"bond": "C–H", "length_Å": 2.001, "order": 0.13}, {"bond": "Ti–C", "length_Å": 2.412, "order": 0.29}], "forming": [{"bond": "Ti–H", "length_Å": 1.698, "order": 0.65}], "moving_hydrogen's_intrinsic_charge_e": -0.22, "centre's_intrinsic_charge_e": 1.26, "atoms_Å": "Ti 0.000 0.000 0.000; C 0.338 2.884 1.777; C -0.816 1.936 1.591; C -1.449 1.415 2.853; C -1.473 1.867 0.402; H 1.061 2.495 2.490; H 0.845 3.090 0.835; H -0.049 3.830 2.166; H 0.437 0.375 1.597; H -1.981 2.239 3.337; H -0.703 1.038 3.548; H -2.169 0.626 2.644; H -1.166 2.479 -0.433; H -2.438 1.383 0.336; C -3.952 -1.660 -1.432; C -2.619 -0.920 -1.534; C -1.873 -1.356 -2.794; C -1.749 -1.133 -0.293; H -4.514 -1.340 -0.553; H -4.574 -1.492 -2.314; H -3.779 -2.736 -1.341; H -2.845 0.149 -1.634; H -1.616 -2.417 -2.731; H -0.946 -0.795 -2.928; H -2.481 -1.212 -3.688; H -1.465 -2.193 -0.237; H -2.334 -0.942 0.622; C 2.772 -2.037 -1.409; C 1.415 -2.167 -0.721; C 1.016 -3.634 -0.586; C 1.379 -1.426 0.622; H 3.080 -0.995 -1.496; H 3.529 -2.561 -0.822; H 2.758 -2.472 -2.409; H 0.671 -1.724 -1.423; H 0.962 -4.126 -1.560; H 0.047 -3.742 -0.097; H 1.755 -4.160 0.021; H 0.987 -2.047 1.428; H 2.358 -1.056 0.923; C 1.881 2.888 -3.033; C 0.699 2.342 -2.231; C -0.502 2.137 -3.150; C 1.062 1.046 -1.504; H 2.185 2.165 -3.794; H 1.627 3.822 -3.538; H 2.741 3.072 -2.389; H 0.437 3.110 -1.493; H -1.373 1.767 -2.606; H -0.783 3.064 -3.653; H -0.262 1.400 -3.920; H 1.340 0.301 -2.264; H 1.987 1.204 -0.918"}}, "rates": {"method": "Transition-state theory for this one path, with no tunnelling or recrossing. It's capped where the step or its reverse would outrun the collisions of hard spheres 5 Å across. It's the forward rate alone, in the high-pressure limit, so a small molecule at a reactor's pressure can be far slower, and a surface far faster. The rates aren't checked against measurements, and an error of 10 kJ/mol changes one 8-fold at 300 °C. The methods share their entropies, whose error can be tenfold too, and isn't in the spread.", "200 °C": {"log10_of_the_rate_per_s": {"ωB97M-V": -0.3, "PBE0-D3(BJ)": -0.8, "r²SCAN-D4": -0.4, "ωB97M(2)": 0.0}, "spread_across_methods_in_powers_of_ten": 0.8, "in_ωB97M-V": {"set_by": "the saddle", "ΔH_kJ_per_mol": 108, "log10_of_the_prefactor_of_exp(−ΔH/RT)_per_s": 11.6}}, "300 °C": {"log10_of_the_rate_per_s": {"ωB97M-V": 1.9, "PBE0-D3(BJ)": 1.5, "r²SCAN-D4": 1.8, "ωB97M(2)": 2.2}, "spread_across_methods_in_powers_of_ten": 0.7, "in_ωB97M-V": {"set_by": "the saddle", "ΔH_kJ_per_mol": 107, "log10_of_the_prefactor_of_exp(−ΔH/RT)_per_s": 11.7}}, "400 °C": {"log10_of_the_rate_per_s": {"ωB97M-V": 3.6, "PBE0-D3(BJ)": 3.2, "r²SCAN-D4": 3.5, "ωB97M(2)": 3.8}, "spread_across_methods_in_powers_of_ten": 0.6, "in_ωB97M-V": {"set_by": "the saddle", "ΔH_kJ_per_mol": 107, "log10_of_the_prefactor_of_exp(−ΔH/RT)_per_s": 11.8}}}, "species": [{"species": "Ti(iBu)4", "name": "tetraisobutyltitanium", "formula": "C16H36Ti", "spin": "singlet", "starts_relaxed": {"by the learned potential": 52, "by DFT, until clearly higher": 2}, "in_PBE0-D3(BJ)": {"bonds_to_the_centre": [{"ligand": "iBu", "count": 4, "distances_Å": {"Ti–C": 2.074}, "bond_order": 0.86, "relaxed_force_constant_N_per_m": 180, "ligand's_intrinsic_charge_e": -0.34}], "angles_degrees": {"C–Ti–C": [108, 109, 110, 111]}, "centre's_charge_e": {"intrinsic": 1.38, "Bader": 1.92}, "dipole_moment_D": 0.16, "highest_filled_level_eV": -6.85, "orbital_gap_eV": 5.74, "zero_point_energy_kJ_per_mol": 1259.6, "entropy_at_298_K_J_per_mol_K": 716, "strongest_harmonic_infrared_bands_[cm⁻¹,km/mol]": [[556, 72], [1192, 73], [3032, 313], [3102, 208], [3114, 337]], "atoms_Å": "Ti 0.000 0.000 0.000; C 1.381 2.171 2.362; C 0.036 1.543 2.701; C -0.725 2.423 3.687; C -0.779 1.273 1.440; H 1.967 2.370 3.262; H 1.982 1.528 1.713; H 1.238 3.122 1.841; H 0.228 0.584 3.199; H -0.936 3.399 3.241; H -0.151 2.588 4.603; H -1.680 1.971 3.962; H -0.972 2.218 0.907; H -1.764 0.853 1.689; C -3.191 -2.768 -1.484; C -2.124 -2.226 -0.539; C -2.675 -2.120 0.876; C -1.574 -0.887 -1.019; H -2.799 -2.878 -2.497; H -3.561 -3.743 -1.154; H -4.042 -2.082 -1.529; H -1.300 -2.951 -0.525; H -3.482 -1.381 0.917; H -1.910 -1.810 1.593; H -3.081 -3.074 1.218; H -2.374 -0.129 -1.012; H -1.228 -0.954 -2.061; C 3.177 -2.998 0.939; C 2.334 -2.049 0.094; C 1.815 -2.765 -1.146; C 1.188 -1.443 0.899; H 3.583 -2.490 1.816; H 2.569 -3.835 1.292; H 4.014 -3.408 0.366; H 2.990 -1.236 -0.240; H 2.632 -3.190 -1.732; H 1.251 -2.095 -1.801; H 1.148 -3.585 -0.862; H 0.491 -2.235 1.216; H 1.560 -0.971 1.820; C 1.836 3.165 -2.583; C 0.794 2.513 -1.681; C -0.582 2.573 -2.329; C 1.172 1.078 -1.330; H 1.910 2.626 -3.531; H 1.579 4.204 -2.806; H 2.824 3.153 -2.117; H 0.754 3.094 -0.751; H -1.363 2.190 -1.666; H -0.851 3.597 -2.599; H -0.603 1.971 -3.242; H 1.225 0.467 -2.245; H 2.173 1.036 -0.874"}}, {"species": "TiH(iBu)3", "name": "hydridotriisobutyltitanium", "formula": "C12H28Ti", "spin": "singlet", "starts_relaxed": {"by the learned potential": 72, "by DFT, until clearly higher": 3}, "in_PBE0-D3(BJ)": {"bonds_to_the_centre": [{"ligand": "H", "count": 1, "distances_Å": {"Ti–H": 1.734}, "bond_order": 0.75, "relaxed_force_constant_N_per_m": 151, "ligand's_intrinsic_charge_e": -0.33}, {"ligand": "iBu", "count": 2, "distances_Å": {"Ti–C": 2.075}, "bond_order": 0.87, "relaxed_force_constant_N_per_m": 166, "ligand's_intrinsic_charge_e": -0.34}, {"ligand": "iBu", "count": 1, "distances_Å": {"Ti–C": 2.049}, "bond_order": 0.87, "relaxed_force_constant_N_per_m": 200, "ligand's_intrinsic_charge_e": -0.28}], "angles_degrees": {"C–Ti–C": [110, 111], "C–Ti–H": [100, 103, 123]}, "centre's_charge_e": {"intrinsic": 1.23, "Bader": 1.85}, "dipole_moment_D": 1.79, "highest_filled_level_eV": -6.74, "orbital_gap_eV": 5.6, "zero_point_energy_kJ_per_mol": 961.3, "entropy_at_298_K_J_per_mol_K": 597, "strongest_harmonic_infrared_bands_[cm⁻¹,km/mol]": [[765, 82], [1628, 308], [3040, 137], [3114, 173], [3123, 86]], "atoms_Å": "Ti 0.000 0.000 0.000; H 0.143 0.600 1.620; C 1.012 3.537 0.445; C 1.595 2.620 -0.620; C 2.816 1.881 -0.083; C 0.551 1.640 -1.144; H 0.671 2.955 1.305; H 0.155 4.094 0.057; H 1.753 4.260 0.792; H 1.935 3.253 -1.451; H 2.550 1.294 0.804; H 3.233 1.203 -0.832; H 3.605 2.575 0.215; H 0.917 1.134 -2.054; H -0.374 2.161 -1.429; C -2.559 -1.824 -2.007; C -2.093 -0.431 -1.611; C -2.933 0.647 -2.281; C -2.031 -0.260 -0.093; H -1.952 -2.596 -1.530; H -3.595 -1.972 -1.692; H -2.506 -1.972 -3.088; H -1.070 -0.328 -2.046; H -2.586 1.646 -2.012; H -2.900 0.561 -3.370; H -3.974 0.558 -1.962; H -2.420 -1.116 0.461; H -2.525 0.649 0.259; C 2.920 -1.913 0.965; C 1.412 -1.845 0.772; C 0.676 -2.938 1.534; C 0.965 -1.720 -0.652; H 3.193 -1.844 2.021; H 3.423 -1.106 0.431; H 3.296 -2.861 0.574; H 1.123 -0.889 1.358; H 0.967 -3.917 1.146; H 0.905 -2.905 2.601; H -0.406 -2.843 1.419; H 1.766 -1.514 -1.363; H 0.327 -2.528 -1.007"}}, {"species": "Me2C=CH2", "name": "isobutene", "formula": "C4H8", "smiles": "C=C(C)C", "spin": "singlet"}], "run_times": ["search over shapes, conformers and spins, with the learned potential OrbMol-v2, 3 runs (12 to 53 atoms): 18 to 890 s each on 4 vCPUs (AMD EPYC, Intel Xeon).", "PBE0-D3(BJ) relaxations and vibrations, in the DFT code (53 atoms): 617 s on 32 vCPUs (Intel Xeon).", "single points in four functionals, with PBE0's charges and bond orders, in the DFT code, 3 runs (53 atoms): 350 to 1,025 s each on 32 vCPUs (AMD EPYC, Intel Xeon).", "PBE0-D3(BJ) relaxations and vibrations, in the DFT code (41 atoms): 931 s on 16 vCPUs (AMD EPYC).", "single points in four functionals, with PBE0's charges and bond orders, in the DFT code (41 atoms): 650 s on 16 vCPUs (AMD EPYC).", "PBE0-D3(BJ) relaxations and vibrations, in the DFT code (12 atoms): 16 s on 4 vCPUs (AMD EPYC).", "single points in four functionals, with PBE0's charges and bond orders, in the DFT code (12 atoms): 53 s on 4 vCPUs (AMD EPYC).", "search for the saddle point, with the learned potential OrbMol-v2 (53 atoms): 3,086 s on 4 vCPUs (AMD EPYC).", "PBE0-D3(BJ) saddle search and vibrations, in the DFT code (53 atoms): 1,214 s on 32 vCPUs (AMD EPYC).", "ωB97M-V saddle search, relaxations and vibrations, in the DFT code (53 atoms): 96 s on one H200."]}